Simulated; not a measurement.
{"formula": "CsMnPuF6", "space_group": "P312", "property": "magnetic ground state among collinear orders", "method": {"name": "r²SCAN+U (U = 1.7 eV on Mn)", "program": "dft", "known_error": "On oxides and halides with a U in our tests, it told rightly whether a magnet has a net moment or is an antiferromagnet in 158 of 184, missed measured ordered moments by 0.3 μB on average, and gave an order to 10 of 11 that really have none."}, "notes": ["The moments are spins alone, and a site's is that within a sphere whose radius is about 0.4 of its atom's shortest bond.", "The values with spin–orbit coupling rest on a further run, with no atom moved and the spins started along c. All the others leave it out. A small change in an actinide's spin doesn't show that the coupling matters little.", "A partly filled 5f shell has several states in r²SCAN, and a calculation can end in one that is up to 0.1 eV per atom above the lowest, with another gap and another ranking of the magnetic orders.", "The moments on plutonium are the spins alone, without the orbital moment, which opposes the spin and is usually as large or larger. The real moments on plutonium, and their order, may be quite different, or they may vanish. With five 5f electrons plutonium's real moment is about 1 μB at most, and with six it is zero, so a larger spin here doesn't mean a larger real moment.", "r²SCAN puts the filled 5f levels of plutonium too high and the empty ones too low, so the real gap may be much wider than r²SCAN's, as it was by 1.5 to 2 eV in our tests of three dioxides.", "With spin–orbit coupling a gap in r²SCAN+U is usually too narrow, so it needn't be nearer the real one than the gap without."], "caution": "Some of these results are doubtful; see the notes after them.", "structure": {"cell": {"a": 6.043, "c": 6.232}, "sites": [["Cs", "1a", 0, 0, 0], ["Mn", "1d", "1/3", "2/3", 0.5], ["Pu", "1f", "2/3", "1/3", 0.5], ["F", "6l", 0.0192, 0.3947, 0.6876]], "relaxed_in": "r²SCAN+U (U = 1.7 eV on Mn)", "starting_structure": "a calculated one from the Alexandria database"}, "values": {"magnetic_order": "ferrimagnetic", "kind_of_order_is_decided_in_this_method": true, "net_moment_μB_per_formula_unit": 0.0, "site_moments_μB": {"Mn": 4.27, "Pu": -4.37, "F": 0.03}, "with_spin_orbit": {"sizes_of_spin_moments_μB": {"Mn": 4.26, "Pu": 4.22}, "net_spin_moment_μB_per_formula_unit": 0.14}, "without_it_on_the_same_k_points": {"sizes_of_spin_moments_μB": {"Mn": 4.27, "Pu": 4.37}, "net_spin_moment_μB_per_formula_unit": 0.0}, "list_of_orders_from_another_structure_or_filling": [{"order": "spins opposed in 2/3 of the Mn–Pu pairs at 3.51 Å and all of the Mn–Mn pairs at 6.20 Å", "energy_meV_per_magnetic_atom": -162}, {"order": "spins opposed in 2/3 of the Mn–Pu pairs at 3.51 Å and none of the Mn–Mn pairs at 6.20 Å", "energy_meV_per_magnetic_atom": -162}, {"order": "spins opposed in half of the Mn–Pu pairs at 3.51 Å and none of the Mn–Mn pairs at 6.20 Å", "energy_meV_per_magnetic_atom": -161}, {"order": "the ground state's order (spins opposed in all of the Mn–Pu pairs at 3.51 Å and none of the Mn–Mn pairs at 6.20 Å)", "energy_meV_per_magnetic_atom": -4.7}, {"order": "parallel spins", "energy_meV_per_magnetic_atom": 0}]}, "ground_state": {"method": "r²SCAN+U", "program": "dft", "energy_above_hull_meV_per_atom": 126}, "notes_on_the_results": {"notes": ["By their coarse meshes of k-points, the list's energies can be several meV off.", "Spins are opposed in all of the Mn–Pu pairs at 3.49 Å.", "This is the lowest state found from 13 collinear starts. The list's distances and energies, per Mn or Pu atom, are from rougher runs with fewer k-points, on the structure to which parallel spins first relaxed. With the two compared states relaxed and with the full k-points, this state lies 3.4 meV per Mn or Pu atom below parallel spins. The order that is lowest in the list ends 0.2 meV per Mn or Pu atom above this one. The list leaves out further states, from −160 up. In the list, the states at −4.7 and 0 are metals.", "Parallel spins gain 163 meV per Mn or Pu atom on leaving the crystal's symmetry, under which the electrons share a degenerate level's orbitals equally. That comes from filling some of those orbitals rather than others, together with the distortion, and mostly from the filling if the atoms hardly move. The comparison of the orders allows for it.", "A distortion to a lower symmetry shifts atoms by up to 0.04 Å, which is averaged out in the structure that is given. Before that averaging, Pu has 6 F (2 at 2.28, 2 at 2.29 and 2 at 2.31 Å).", "The list is from before parallel spins gained 163 meV per Mn or Pu atom, so its differences hold much of that gain, and aren't couplings of the spins."]}}